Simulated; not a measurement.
{"formula": "LaZn3", "space_group": "R-3m", "property": "orbital make-up of the electronic states", "method": {"name": "r²SCAN, with Löwdin's projections of the states", "program": "our DFT code", "known_error": "In our tests on 61 crystals, our DFT code and VASP agreed within 0.05 eV on a centre and 1 point on a share nine times in ten, but another choice of orbitals often changes a share by 10 to 60% of itself, and typically moves a centre by 0.1 eV, or by 0.3 for an early metal's d and 0.7 for a metal's p."}, "notes": ["Our DFT code projects the states on free atoms' orbitals, made orthogonal by Löwdin's method, and our own script averages over energy, so counts and shares are approximate.", "A shell's centre is the mean energy of the middle 80% of its filled states, over all its element's atoms, and its marks are the means around their 10% and 90% points. Its count includes its share of the bonds, so a formally empty shell has one too.", "In our tests against measurement (in arXiv:1505.05245 and arXiv:2007.11150), r²SCAN put the d states of Zn and Cd 1.6 to 3.2 eV too high.", "Energies are from the Fermi level, and states are counted down to −12 eV, or −17 for La 5d and Zn 3d. A shell may have gaps between its marks, so its centre is a mean and needn't be a level. Weight in a distant band can pull a mark far out, and the centre too.", "Densities of states are of both spins, and are converged to about 5%, except beside narrow peaks and in dips. Those at the Fermi level are averaged over about 0.1 eV, so beside a steep edge they take in its tail.", "The d shell of La is wide enough to take in part of the neighbours' states, so its weight in the filled states and at the Fermi level can be too high.", "The f shell of La is empty in the free atom, so its count is mixed in from other states, and its weight in the filled states and at the Fermi level depends much on the projection."], "caution": "Some of these results are doubtful; see the notes after them.", "values": {"filled_shells": {"La 5d": {"electrons_per_atom": 3.0, "centre_eV": -1.92, "lower_mark_eV": -6.1, "upper_mark_eV": -0.3}, "La 4f": {"electrons_per_atom": 0.2, "centre_eV": -1.19, "lower_mark_eV": -5.0, "upper_mark_eV": -0.2}, "Zn 3d": {"electrons_per_atom": 10.0, "centre_eV": -7.36, "lower_mark_eV": -7.9, "upper_mark_eV": -6.9}}, "states_at_the_fermi_level_per_eV_per_atom": 0.54, "mean_states_per_eV_per_atom_in_ranges_from_the_fermi_level": {"−1.5 to 0 eV": 0.53, "−0.3 to 0 eV": 0.48, "0 to 0.3 eV": 0.6, "0 to 1.5 eV": 0.49}, "shares_at_the_fermi_level_percent": {"La 5d": 52, "La 4f": 6, "Zn 3d": 2, "the rest": 40}, "states_at_the_fermi_level_per_eV_per_atom_of_its_element": {"La 5d": 1.14, "La 4f": 0.14, "Zn 3d": 0.011}}, "structure": {"cell": {"a": 5.519, "c": 26.508}, "sites": [["La", "3a", 0, 0, 0], ["La", "6c", 0, 0, 0.1455], ["Zn", "3b", 0, 0, 0.5], ["Zn", "6c", 0, 0, 0.3351], ["Zn", "18h", 0.1654, 0.8346, 0.2537]], "relaxed_in": "r²SCAN", "starting_structure": "a calculated one from the Alexandria database"}, "ground_state": {"method": "r²SCAN", "program": "our DFT code", "energy_above_hull_meV_per_atom": 51, "magnetic_order": "none"}, "notes_on_the_results": {"notes": ["Within 1.5 eV of the Fermi level the density of states, per eV and atom and averaged over about 0.1 eV, is highest (0.72) at the upper end of that range. Within 1.5 eV of the Fermi level it is lowest (0.35) at +1.00 eV.", "The rest of the states lies in shells that aren't named, such as most elements' outer s, or in no orbital, as between the atoms. At the Fermi level it is so large that the named shells are a poor description. Most metals' empty p shells aren't projected on, so their neighbours' counts and shares take in part of that weight.", "The remaining notes are on the crystal's structure and ground state.", "Another structure of this formula, one built by analogy with a form of PrZn₃, in space group Cmcm, lies 30 meV per atom below the crystal."]}, "run_times": {"this_property": ["Our DFT code, r²SCAN single point with density of states (12 atoms, 8×8×8 k-mesh, 14×14×14 k-mesh for the density of states): 41 s on 16 vCPUs (Intel Xeon)."]}}